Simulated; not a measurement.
{"material": "amorphous Ga₀.₆Zr₀.₄O₁.₇ on Si", "family": "amorphous insulators on silicon, germanium and other cubic channels", "design": {"channel": "Si", "host": "Ga", "guest": "Zr", "share": 0.4, "nitrogen": 0}, "what": "one periodic stack of amorphous Ga₀.₆Zr₀.₄O₁.₇ and Si(001), with two interfaces", "formula": "Ga28Zr19O96Si88", "method": "A stack is periodic, with two abrupt interfaces on Si(001), and has no native oxide, interlayer, hydrogen or fixed charge. The insulator has just enough extra anions to take the electrons of the faces' cut bonds. The insulator was melted and quenched between the faces by the learned potential PET-MAD, with every mass set to 25 u, under restraints that keep the channel whole, its back bonds free of anions, the anions apart and the film unpolarised. Then r²SCAN relaxed it for up to about eight steps at one k-point, with the channel's inner planes held, and lined up the two sides by the potentials at their atoms. The insulator's edges are medians over 6 cells of the glass alone, which PET-MAD quenched and r²SCAN relaxed. They are from PBE0 with 1/ε∞ of exact exchange, in one snapshot of PET-MAD's zero-point and 300 K vibrations. The channel's edges are HSE06's at r²SCAN's lattice, with the valence edge raised as spin–orbit coupling raises r²SCAN's. The code is our DFT code, but for the channel's lattice and spin–orbit shift and the glass's ε∞, which are VASP's.", "check_against_measurements": {"summary": "This method failed its check, against internal photoemission from one group on 12 channels and photoemission from seven groups on silicon. Between channels, a change in the insulator's conduction edge over the channel's valence edge was 0.68 eV off (root mean square), where 0.5 was allowed and predicting no change gives 0.70. A change of insulator was 0.69 eV off for electrons, against 0.64, and 0.87 for holes, against 0.92. Without silica, both were about twice as far off as predicting no change. Against internal photoemission, the conduction edges of insulators other than silica lay 0.5 eV too low on silicon, on average, and 0.5 eV too high on germanium. Barriers for holes were 0.7 eV too high on average, and Al₂O₃'s and HfO₂'s on silicon 0.9 to 2.3 eV too high. Nine of the alloy channels weren't compared, SiGe among them. The channel's gap, which the barrier for electrons subtracts, is unchecked, as are the density, the permittivity and the bonds.", "properties": {}}, "caveats": ["The potential feels no long-range field, and it sets where the ions near the interface end up, and so the interface's dipole. Melting eight pairs again in r²SCAN moved their mean barriers by up to 0.7 eV, and the standard errors leave that out.", "A stack has a gap if r²SCAN gives it over 0.3 eV at its one k-point. The others are averaged in, and the mean is unsound if they are the majority.", "By our own rule, a cell is partly crystallised if its cations' strongest Bragg peak is over half a perfect crystal's. Glassy ones have 0.15 to 0.4 of it, and some lie between.", "The hybrid's gaps of these glasses can miss those of real films by about 2 eV either way. Silica's is 9.9 eV against a measured 8.9 (Afanas'ev and Stesmans, 2000)."], "this_stack": {"electron_barrier_ev": 0.472, "hole_barrier_ev": 3.7, "r2scan_gap_at_one_k_point_ev": 1.07}, "mean_of_all_stacks": {"electron_barrier_ev": -0.024, "hole_barrier_ev": 4.195, "percent_with_a_gap": 70.0}, "partly_crystallised": false, "strongest_bragg_peak_of_the_cations": 0.196, "mean_atom_of_the_channel_faces": {"bonds_to_insulator_anions": 2.0, "bonds_to_insulator_cations": 0.0, "bonds_along_the_face": 0.0, "share_with_under_four_bonds": 0.0}, "largest_force_left_ev_angstrom": 0.05, "quench_ps": 13.8, "structure_from_learned_potential": {"lattice_angstrom": [[10.88, 0.0, 0.0], [0.0, 10.88, 0.0], [0.0, 0.0, 31.584]], "sites_fractional": [["Si", 0.9655, 0.9967, 0.4301], ["Si", 0.2727, 0.249, 0.4409], ["Si", 0.9827, 0.4595, 0.4303], ["Si", 0.2584, 0.7734, 0.4314], ["Si", 0.4793, 0.9645, 0.4331], ["Si", 0.7659, 0.2657, 0.4283], ["Si", 0.4706, 0.4675, 0.4327], ["Si", 0.7747, 0.7734, 0.428], ["Si", 0.1289, 0.354, 0.3905], ["Si", 0.3778, 0.1182, 0.3919], ["Si", 0.1207, 0.8864, 0.3895], ["Si", 0.365, 0.6188, 0.3912], ["Si", 0.6181, 0.3734, 0.3884], ["Si", 0.8644, 0.1253, 0.383], ["Si", 0.6214, 0.8677, 0.3871], ["Si", 0.88, 0.618, 0.3898], ["Si", 0.0001, 0.2461, 0.3438], ["Si", 0.2498, 0.0031, 0.3456], ["Si", 0.0019, 0.7499, 0.3462], ["Si", 0.2439, 0.4937, 0.3465], ["Si", 0.4981, 0.2443, 0.3457], ["Si", 0.7414, 0.9955, 0.3431], ["Si", 0.4941, 0.7409, 0.3457], ["Si", 0.7476, 0.5002, 0.3458], ["Si", 0.125, 0.125, 0.3014], ["Si", 0.375, 0.375, 0.3014], ["Si", 0.125, 0.625, 0.3014], ["Si", 0.375, 0.875, 0.3014], ["Si", 0.625, 0.125, 0.3014], ["Si", 0.875, 0.375, 0.3014], ["Si", 0.625, 0.625, 0.3014], ["Si", 0.875, 0.875, 0.3014], ["Si", 0.0, 0.0, 0.2583], ["Si", 0.25, 0.25, 0.2583], ["Si", 0.0, 0.5, 0.2583], ["Si", 0.25, 0.75, 0.2583], ["Si", 0.5, 0.0, 0.2583], ["Si", 0.75, 0.25, 0.2583], ["Si", 0.5, 0.5, 0.2583], ["Si", 0.75, 0.75, 0.2583], ["Si", 0.125, 0.375, 0.2153], ["Si", 0.375, 0.125, 0.2153], ["Si", 0.125, 0.875, 0.2153], ["Si", 0.375, 0.625, 0.2153], ["Si", 0.625, 0.375, 0.2153], ["Si", 0.875, 0.125, 0.2153], ["Si", 0.625, 0.875, 0.2153], ["Si", 0.875, 0.625, 0.2153], ["Si", 0.0, 0.25, 0.1722], ["Si", 0.25, 0.0, 0.1722], ["Si", 0.0, 0.75, 0.1722], ["Si", 0.25, 0.5, 0.1722], ["Si", 0.5, 0.25, 0.1722], ["Si", 0.75, 0.0, 0.1722], ["Si", 0.5, 0.75, 0.1722], ["Si", 0.75, 0.5, 0.1722], ["Si", 0.125, 0.125, 0.1292], ["Si", 0.375, 0.375, 0.1292], ["Si", 0.125, 0.625, 0.1292], ["Si", 0.375, 0.875, 0.1292], ["Si", 0.625, 0.125, 0.1292], ["Si", 0.875, 0.375, 0.1292], ["Si", 0.625, 0.625, 0.1292], ["Si", 0.875, 0.875, 0.1292], ["Si", 0.0016, 0.002, 0.0841], ["Si", 0.251, 0.2504, 0.0847], ["Si", 0.9987, 0.5007, 0.0862], ["Si", 0.2499, 0.7549, 0.0857], ["Si", 0.5042, 0.9981, 0.0856], ["Si", 0.7523, 0.2518, 0.0862], ["Si", 0.5014, 0.5023, 0.0843], ["Si", 0.7492, 0.7516, 0.0837], ["Si", 0.128, 0.3823, 0.0427], ["Si", 0.384, 0.1274, 0.0429], ["Si", 0.1379, 0.889, 0.0402], ["Si", 0.3749, 0.631, 0.0423], ["Si", 0.6415, 0.387, 0.0421], ["Si", 0.8759, 0.1297, 0.0417], ["Si", 0.6326, 0.8831, 0.0388], ["Si", 0.8774, 0.6259, 0.0414], ["Si", 0.9902, 0.27, 0.001], ["Si", 0.2936, 0.9883, 0.9934], ["Si", 0.0195, 0.745, 0.004], ["Si", 0.2218, 0.5362, 0.9994], ["Si", 0.5285, 0.2443, 0.005], ["Si", 0.7329, 0.0383, 0.9933], ["Si", 0.4881, 0.769, 0.9995], ["Si", 0.7887, 0.4805, 0.9916], ["O", 0.674, 0.9831, 0.6425], ["Ga", 0.3186, 0.6015, 0.5793], ["Zr", 0.9222, 0.9574, 0.7527], ["Zr", 0.2131, 0.891, 0.6205], ["O", 0.2869, 0.7652, 0.821], ["O", 0.9232, 0.0714, 0.7], ["O", 0.2807, 0.0238, 0.8388], ["Ga", 0.2223, 0.5491, 0.6799], ["Ga", 0.9897, 0.7363, 0.6765], ["O", 0.8253, 0.8227, 0.7963], ["O", 0.8254, 0.5622, 0.7481], ["O", 0.5265, 0.877, 0.7943], ["O", 0.3431, 0.7554, 0.6044], ["O", 0.5458, 0.5144, 0.4731], ["Ga", 0.9873, 0.5257, 0.7469], ["Zr", 0.3702, 0.1176, 0.6919], ["Ga", 0.0128, 0.6061, 0.5879], ["O", 0.0335, 0.0073, 0.889], ["O", 0.6638, 0.3102, 0.872], ["Ga", 0.7224, 0.6807, 0.5989], ["O", 0.7349, 0.9851, 0.7368], ["O", 0.2376, 0.183, 0.4854], ["Zr", 0.6354, 0.6413, 0.9067], ["O", 0.6439, 0.0768, 0.821], ["O", 0.2897, 0.6944, 0.6991], ["O", 0.7414, 0.556, 0.8557], ["O", 0.8773, 0.8776, 0.4411], ["O", 0.455, 0.2542, 0.8102], ["Zr", 0.1983, 0.7575, 0.7554], ["Ga", 0.1397, 0.2938, 0.7233], ["O", 0.5191, 0.071, 0.8957], ["Zr", 0.7109, 0.5016, 0.7949], ["O", 0.1034, 0.0194, 0.6357], ["Ga", 0.007, 0.1434, 0.654], ["O", 0.732, 0.7947, 0.8946], ["Zr", 0.4001, 0.6237, 0.8346], ["Ga", 0.0216, 0.1705, 0.9082], ["O", 0.7274, 0.2002, 0.4735], ["O", 0.0571, 0.6389, 0.7854], ["O", 0.3708, 0.866, 0.4453], ["O", 0.1106, 0.2756, 0.6618], ["O", 0.2619, 0.4926, 0.6269], ["O", 0.9867, 0.3532, 0.7398], ["O", 0.5439, 0.7281, 0.8564], ["Ga", 0.8962, 0.2739, 0.7826], ["O", 0.0629, 0.9006, 0.7997], ["O", 0.058, 0.2002, 0.9625], ["Ga", 0.7599, 0.0907, 0.6782], ["O", 0.4084, 0.703, 0.528], ["O", 0.2621, 0.2613, 0.5779], ["O", 0.5328, 0.7994, 0.702], ["Zr", 0.8208, 0.3788, 0.6099], ["Zr", 0.4541, 0.3083, 0.584], ["Ga", 0.6957, 0.9593, 0.5844], ["Ga", 0.159, 0.3564, 0.6121], ["O", 0.297, 0.9038, 0.7513], ["O", 0.145, 0.1998, 0.8669], ["Zr", 0.3455, 0.1144, 0.8926], ["O", 0.2643, 0.4931, 0.9528], ["O", 0.2478, 0.4258, 0.7186], ["Ga", 0.6118, 0.1219, 0.5066], ["O", 0.7788, 0.0168, 0.9446], ["O", 0.9739, 0.0791, 0.4727], ["O", 0.3544, 0.5991, 0.7694], ["Ga", 0.5199, 0.8569, 0.6428], ["O", 0.6259, 0.1433, 0.9852], ["O", 0.7836, 0.82, 0.5707], ["O", 0.6225, 0.3478, 0.6118], ["O", 0.8297, 0.3223, 0.5511], ["O", 0.4886, 0.5122, 0.8933], ["O", 0.6809, 0.6087, 0.5472], ["Zr", 0.5739, 0.3549, 0.6769], ["O", 0.8758, 0.359, 0.445], ["O", 0.8517, 0.5807, 0.6112], ["O", 0.4909, 0.0544, 0.7345], ["O", 0.8865, 0.407, 0.8188], ["O", 0.5053, 0.2016, 0.54], ["O", 0.2222, 0.1486, 0.7229], ["Ga", 0.5294, 0.5849, 0.5234], ["O", 0.2659, 0.968, 0.5608], ["O", 0.8912, 0.3721, 0.9817], ["O", 0.7237, 0.3141, 0.775], ["O", 0.855, 0.2031, 0.6358], ["Ga", 0.3607, 0.9142, 0.8045], ["O", 0.3728, 0.2982, 0.8894], ["O", 0.058, 0.5861, 0.6966], ["Zr", 0.6816, 0.8733, 0.8351], ["O", 0.5502, 0.6996, 0.9594], ["O", 0.0141, 0.4322, 0.6006], ["O", 0.5213, 0.4768, 0.8103], ["Ga", 0.3934, 0.4194, 0.9311], ["O", 0.1648, 0.5949, 0.5556], ["Ga", 0.1569, 0.3679, 0.8477], ["Ga", 0.0978, 0.0433, 0.8339], ["Ga", 0.5088, 0.3576, 0.8559], ["Ga", 0.4529, 0.6532, 0.7238], ["O", 0.0749, 0.7425, 0.6252], ["Ga", 0.5827, 0.9127, 0.7402], ["Zr", 0.892, 0.1722, 0.5222], ["O", 0.0369, 0.4236, 0.8841], ["O", 0.1175, 0.6399, 0.9884], ["Zr", 0.7028, 0.6228, 0.6962], ["O", 0.7396, 0.4529, 0.673], ["O", 0.2765, 0.0519, 0.9468], ["O", 0.3694, 0.3639, 0.4487], ["O", 0.6624, 0.2072, 0.7023], ["O", 0.8673, 0.2295, 0.8951], ["O", 0.4297, 0.2444, 0.6473], ["O", 0.9569, 0.6713, 0.5334], ["Ga", 0.0989, 0.6279, 0.5027], ["O", 0.4708, 0.3186, 0.9664], ["O", 0.4606, 0.296, 0.7311], ["Zr", 0.9006, 0.8788, 0.9094], ["O", 0.6137, 0.6317, 0.7549], ["O", 0.0459, 0.8377, 0.721], ["O", 0.042, 0.1453, 0.5541], ["O", 0.2873, 0.4789, 0.8408], ["O", 0.0533, 0.496, 0.4731], ["O", 0.7581, 0.5187, 0.9415], ["O", 0.1878, 0.3235, 0.7904], ["O", 0.7422, 0.0666, 0.5429], ["Zr", 0.5872, 0.185, 0.7702], ["Ga", 0.7996, 0.7154, 0.5216], ["O", 0.3677, 0.9575, 0.6542], ["O", 0.608, 0.7044, 0.6377], ["Zr", 0.3529, 0.3953, 0.7748], ["O", 0.95, 0.8145, 0.966], ["O", 0.1848, 0.7379, 0.4738], ["O", 0.8277, 0.7509, 0.6841], ["O", 0.8041, 0.9888, 0.8639], ["O", 0.5343, 0.0003, 0.4793], ["Zr", 0.6967, 0.1269, 0.8854], ["Ga", 0.3988, 0.852, 0.5532], ["Zr", 0.8578, 0.4155, 0.8831], ["O", 0.4369, 0.4856, 0.5624], ["Ga", 0.2047, 0.1357, 0.5402], ["O", 0.5097, 0.5261, 0.6902], ["O", 0.5313, 0.909, 0.5833], ["O", 0.9636, 0.1171, 0.7914], ["Ga", 0.9765, 0.7549, 0.8189], ["O", 0.7184, 0.7325, 0.4733], ["O", 0.9738, 0.7474, 0.8745], ["O", 0.387, 0.8725, 0.9842]]}, "structure_after_r2scan": {"lattice_angstrom": [[10.88, 0.0, 0.0], [0.0, 10.88, 0.0], [0.0, 0.0, 31.584]], "sites_fractional": [["Si", 0.9638, 0.998, 0.4294], ["Si", 0.2716, 0.2574, 0.4383], ["Si", 0.9793, 0.4577, 0.4321], ["Si", 0.2529, 0.7727, 0.4296], ["Si", 0.4723, 0.9633, 0.4355], ["Si", 0.7618, 0.266, 0.4272], ["Si", 0.4674, 0.4763, 0.4316], ["Si", 0.7743, 0.7747, 0.4278], ["Si", 0.1255, 0.3581, 0.3906], ["Si", 0.3783, 0.1212, 0.393], ["Si", 0.119, 0.8896, 0.3891], ["Si", 0.3622, 0.6224, 0.3897], ["Si", 0.6166, 0.3787, 0.3888], ["Si", 0.863, 0.1267, 0.3828], ["Si", 0.6201, 0.8712, 0.389], ["Si", 0.8792, 0.6178, 0.391], ["Si", 0.0, 0.2467, 0.3436], ["Si", 0.2512, 0.0036, 0.3456], ["Si", 0.0013, 0.7497, 0.3464], ["Si", 0.243, 0.4941, 0.3458], ["Si", 0.4996, 0.2456, 0.3459], ["Si", 0.7406, 0.996, 0.3432], ["Si", 0.4944, 0.7438, 0.3457], ["Si", 0.7487, 0.5011, 0.3457], ["Si", 0.125, 0.125, 0.3014], ["Si", 0.375, 0.375, 0.3014], ["Si", 0.125, 0.625, 0.3014], ["Si", 0.375, 0.875, 0.3014], ["Si", 0.625, 0.125, 0.3014], ["Si", 0.875, 0.375, 0.3014], ["Si", 0.625, 0.625, 0.3014], ["Si", 0.875, 0.875, 0.3014], ["Si", 0.0, 0.0, 0.2583], ["Si", 0.25, 0.25, 0.2583], ["Si", 0.0, 0.5, 0.2583], ["Si", 0.25, 0.75, 0.2583], ["Si", 0.5, 0.0, 0.2583], ["Si", 0.75, 0.25, 0.2583], ["Si", 0.5, 0.5, 0.2583], ["Si", 0.75, 0.75, 0.2583], ["Si", 0.125, 0.375, 0.2153], ["Si", 0.375, 0.125, 0.2153], ["Si", 0.125, 0.875, 0.2153], ["Si", 0.375, 0.625, 0.2153], ["Si", 0.625, 0.375, 0.2153], ["Si", 0.875, 0.125, 0.2153], ["Si", 0.625, 0.875, 0.2153], ["Si", 0.875, 0.625, 0.2153], ["Si", 0.0, 0.25, 0.1722], ["Si", 0.25, 0.0, 0.1722], ["Si", 0.0, 0.75, 0.1722], ["Si", 0.25, 0.5, 0.1722], ["Si", 0.5, 0.25, 0.1722], ["Si", 0.75, 0.0, 0.1722], ["Si", 0.5, 0.75, 0.1722], ["Si", 0.75, 0.5, 0.1722], ["Si", 0.125, 0.125, 0.1292], ["Si", 0.375, 0.375, 0.1292], ["Si", 0.125, 0.625, 0.1292], ["Si", 0.375, 0.875, 0.1292], ["Si", 0.625, 0.125, 0.1292], ["Si", 0.875, 0.375, 0.1292], ["Si", 0.625, 0.625, 0.1292], ["Si", 0.875, 0.875, 0.1292], ["Si", 0.0016, 0.0012, 0.0846], ["Si", 0.2513, 0.2494, 0.0853], ["Si", 0.9996, 0.4984, 0.0866], ["Si", 0.2502, 0.7529, 0.0862], ["Si", 0.5062, 0.9953, 0.0863], ["Si", 0.7506, 0.2521, 0.0852], ["Si", 0.5016, 0.5006, 0.0845], ["Si", 0.7503, 0.7493, 0.0841], ["Si", 0.1285, 0.3801, 0.0428], ["Si", 0.3818, 0.1214, 0.0447], ["Si", 0.1336, 0.883, 0.041], ["Si", 0.3741, 0.6272, 0.0429], ["Si", 0.6333, 0.3833, 0.0396], ["Si", 0.877, 0.128, 0.0415], ["Si", 0.6331, 0.879, 0.0389], ["Si", 0.8749, 0.6198, 0.0418], ["Si", 0.9898, 0.2704, 0.0013], ["Si", 0.2903, 0.9797, 0.9976], ["Si", 0.0189, 0.7355, 0.0052], ["Si", 0.2227, 0.5323, 0.9999], ["Si", 0.5228, 0.2323, 0.0043], ["Si", 0.734, 0.0334, 0.9951], ["Si", 0.4863, 0.7649, 0.001], ["Si", 0.7847, 0.4764, 0.992], ["O", 0.6807, 0.9932, 0.6402], ["Ga", 0.318, 0.6161, 0.5813], ["Zr", 0.9046, 0.9686, 0.7523], ["Zr", 0.2132, 0.9017, 0.6121], ["O", 0.2772, 0.755, 0.8223], ["O", 0.9159, 0.0631, 0.6941], ["O", 0.2931, 1.0, 0.8503], ["Ga", 0.2171, 0.5519, 0.6805], ["Ga", 0.9877, 0.7492, 0.6757], ["O", 0.8189, 0.8182, 0.7971], ["O", 0.8176, 0.565, 0.7476], ["O", 0.5234, 0.8758, 0.7939], ["O", 0.3397, 0.7524, 0.6153], ["O", 0.5362, 0.5299, 0.4726], ["Ga", 0.9801, 0.5358, 0.7442], ["Zr", 0.3672, 0.1242, 0.6888], ["Ga", 0.0109, 0.6174, 0.5877], ["O", 0.033, 0.9943, 0.8969], ["O", 0.66, 0.3026, 0.8734], ["Ga", 0.7186, 0.6868, 0.5983], ["O", 0.7207, 0.9824, 0.7412], ["O", 0.236, 0.1913, 0.4829], ["Zr", 0.6262, 0.6354, 0.9072], ["O", 0.6411, 0.0756, 0.8224], ["O", 0.2836, 0.6931, 0.7033], ["O", 0.7342, 0.5522, 0.8567], ["O", 0.8783, 0.8774, 0.4411], ["O", 0.456, 0.2485, 0.8074], ["Zr", 0.1887, 0.7653, 0.755], ["Ga", 0.134, 0.2945, 0.7242], ["O", 0.5285, 0.0532, 0.9002], ["Zr", 0.7006, 0.5086, 0.7953], ["O", 0.1037, 0.0265, 0.6298], ["Ga", 0.0088, 0.1456, 0.6524], ["O", 0.7234, 0.789, 0.8941], ["Zr", 0.3882, 0.6118, 0.8365], ["Ga", 0.0192, 0.1633, 0.9097], ["O", 0.7169, 0.1937, 0.471], ["O", 0.0498, 0.6462, 0.7838], ["O", 0.365, 0.8637, 0.4474], ["O", 0.1044, 0.2829, 0.6605], ["O", 0.2566, 0.4987, 0.6271], ["O", 0.982, 0.3638, 0.7385], ["O", 0.533, 0.7188, 0.8558], ["Ga", 0.872, 0.2868, 0.7756], ["O", 0.0539, 0.9105, 0.8035], ["O", 0.0617, 0.2076, 0.962], ["Ga", 0.7628, 0.106, 0.6705], ["O", 0.4091, 0.7275, 0.5315], ["O", 0.2597, 0.2723, 0.5761], ["O", 0.517, 0.7961, 0.6997], ["Zr", 0.8184, 0.389, 0.6074], ["Zr", 0.4513, 0.3217, 0.5828], ["Ga", 0.6892, 0.9623, 0.5845], ["Ga", 0.1547, 0.3633, 0.6112], ["O", 0.2892, 0.9092, 0.7575], ["O", 0.1362, 0.1812, 0.8652], ["Zr", 0.3599, 0.1049, 0.9012], ["O", 0.2683, 0.485, 0.954], ["O", 0.2418, 0.4272, 0.7186], ["Ga", 0.6072, 0.1252, 0.5077], ["O", 0.7804, 0.0098, 0.9461], ["O", 0.9711, 0.079, 0.4727], ["O", 0.3544, 0.5894, 0.7713], ["Ga", 0.483, 0.8322, 0.6373], ["O", 0.6284, 0.1385, 0.9856], ["O", 0.7792, 0.8245, 0.5697], ["O", 0.62, 0.3568, 0.6109], ["O", 0.8231, 0.3269, 0.5495], ["O", 0.4815, 0.5016, 0.894], ["O", 0.6753, 0.615, 0.5465], ["Zr", 0.5731, 0.3566, 0.6767], ["O", 0.8728, 0.3547, 0.4469], ["O", 0.8484, 0.587, 0.6094], ["O", 0.4836, 0.0525, 0.7316], ["O", 0.8656, 0.4043, 0.8173], ["O", 0.5018, 0.2121, 0.5391], ["O", 0.214, 0.148, 0.717], ["Ga", 0.522, 0.6029, 0.5226], ["O", 0.2725, 0.9816, 0.5538], ["O", 0.8879, 0.3692, 0.9816], ["O", 0.7001, 0.3262, 0.7705], ["O", 0.8591, 0.2155, 0.6334], ["Ga", 0.3617, 0.9005, 0.8094], ["O", 0.3702, 0.2858, 0.8867], ["O", 0.0522, 0.594, 0.6943], ["Zr", 0.6775, 0.8709, 0.8352], ["O", 0.545, 0.6952, 0.9598], ["O", 0.0125, 0.4419, 0.5978], ["O", 0.5159, 0.4717, 0.811], ["Ga", 0.3896, 0.4025, 0.931], ["O", 0.1656, 0.6147, 0.5563], ["Ga", 0.1528, 0.3463, 0.8443], ["Ga", 0.1182, 0.0108, 0.8461], ["Ga", 0.5069, 0.3477, 0.8546], ["Ga", 0.4472, 0.6504, 0.726], ["O", 0.0686, 0.7556, 0.6236], ["Ga", 0.5698, 0.908, 0.7378], ["Zr", 0.8882, 0.1768, 0.5203], ["O", 0.0302, 0.4072, 0.8785], ["O", 0.1192, 0.6354, 0.9872], ["Zr", 0.6968, 0.6274, 0.6958], ["O", 0.7356, 0.4592, 0.6721], ["O", 0.27, 0.0458, 0.9512], ["O", 0.3678, 0.3716, 0.4478], ["O", 0.6632, 0.2068, 0.7004], ["O", 0.865, 0.2227, 0.8967], ["O", 0.4285, 0.253, 0.6449], ["O", 0.9536, 0.6758, 0.5325], ["Ga", 0.0954, 0.6282, 0.5028], ["O", 0.452, 0.2775, 0.9618], ["O", 0.4545, 0.2889, 0.7282], ["Zr", 0.8929, 0.8678, 0.9121], ["O", 0.6077, 0.6397, 0.755], ["O", 0.0409, 0.8446, 0.7218], ["O", 0.0401, 0.1584, 0.5519], ["O", 0.2806, 0.4602, 0.8383], ["O", 0.0486, 0.4916, 0.4758], ["O", 0.752, 0.514, 0.9415], ["O", 0.1865, 0.3078, 0.7867], ["O", 0.7378, 0.0695, 0.5421], ["Zr", 0.5868, 0.1739, 0.7687], ["Ga", 0.7961, 0.7194, 0.5212], ["O", 0.3572, 0.966, 0.6502], ["O", 0.6016, 0.7026, 0.6364], ["Zr", 0.3517, 0.389, 0.7732], ["O", 0.9428, 0.8001, 0.9672], ["O", 0.1794, 0.7335, 0.4716], ["O", 0.824, 0.7513, 0.6825], ["O", 0.8041, 0.9822, 0.8644], ["O", 0.5095, 0.9915, 0.4885], ["Zr", 0.7007, 0.1199, 0.8873], ["Ga", 0.4202, 0.8959, 0.5342], ["Zr", 0.8505, 0.4082, 0.8821], ["O", 0.4325, 0.5012, 0.5619], ["Ga", 0.203, 0.1486, 0.5375], ["O", 0.5059, 0.525, 0.6917], ["O", 0.5249, 0.9119, 0.5811], ["O", 0.9171, 0.1285, 0.7807], ["Ga", 0.9695, 0.7581, 0.8192], ["O", 0.7133, 0.7405, 0.4734], ["O", 0.9705, 0.7444, 0.8746], ["O", 0.3846, 0.8671, 0.985]]}, "definitions": "The barrier for holes is the channel's valence edge less the insulator's, and that for electrons is the insulator's conduction edge less the channel's. By our own rule, the glass's valence edge passes over one filled level for every 20 anions, which in oxides usually puts it 0.2 to 0.7 eV under the highest, and with nitrogen can put it further. Its conduction edge passes over up to as many empty levels that are spread over fewer than ten atoms.", "run_times": ["r²SCAN and HSE06 on the channel's crystal in our DFT code (8 atoms): 26 s on 16 vCPUs (Intel Xeon).", "melt, quench and vibrations of the glass with PET-MAD, 6 runs (108 atoms): 845 to 2,530 s each on 4 vCPUs (AMD EPYC, Intel Xeon).", "r²SCAN relaxation of the glass in our DFT code, 6 runs (108 atoms): 100 to 278 s each on 16 vCPUs (AMD EPYC, Intel Xeon).", "levels of the glass in our DFT code, once with HSE06 and twice with dielectric-dependent PBE0, 6 runs (108 atoms): 224 to 487 s each on 16 vCPUs (AMD EPYC, Intel Xeon).", "melt and quench of the insulator on the channel with PET-MAD, 10 runs (231 atoms): 720 to 1,363 s each on 16 vCPUs (AMD EPYC, Intel Xeon).", "r²SCAN relaxation of the stack in our DFT code, 10 runs (231 atoms): 115 to 566 s each on 16 vCPUs (AMD EPYC, Intel Xeon)."]}